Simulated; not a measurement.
{"formula": "CoNiSn6", "space_group": "C2/m", "property": "plasma frequency and Fermi velocity", "method": {"name": "r²SCAN", "program": "The DFT code and BoltzTraP2 26.3.1", "known_error": "In our tests on 28 metals, its plasma frequencies missed the measured ones by 13% in the median and were mostly too high, most of all in the magnets Fe and FeSn, at 1.7 and 2.6 times the measured."}, "notes": ["BoltzTraP2 interpolated the bands from 15310 irreducible k-points. The sums over the Fermi surface are at 300 K, without spin–orbit coupling. The plasma frequency is Drude's, unscreened. All electrons are taken to have one mean free path λ, which isn't calculated. Correlations that make electrons heavier are left out.", "The remaining notes are on the crystal's structure and ground state.", "r²SCAN puts the magnetic metals Cr, Fe and Co too low in energy beside many of their compounds, so one that has been made can seem unstable, most of all where that element is among its competing phases. r²SCAN puts grey tin, the reference for Sn, about 0.1 eV per atom too far below white tin, the metal (against the real difference in Mehl et al., arXiv:2010.07168). So a metal's formation energy can be about 0.1 eV too high for each Sn atom, as our fit to measured intermetallics also finds, with a wide scatter. That changes its energy above the hull only where elemental Sn is a competing phase."], "structure": {"cell": {"a": 12.929, "b": 4.422, "c": 7.658, "beta": 126.28}, "sites": [["Co", "2a", 0, 0, 0], ["Ni", "2d", 0, 0.5, 0.5], ["Sn", "4i", 0.0879, 0, 0.4201], ["Sn", "4i", 0.2494, 0, 0.2441], ["Sn", "4i", 0.4165, 0, 0.0823]], "relaxed_in": "r²SCAN", "starting_structure": "a calculated one from the Alexandria database"}, "values": {"plasma_frequency_eV": 3.71, "rms_fermi_velocity_1e5_m_per_s": 5.88, "resistivity_times_mean_free_path_1e-16_ohm_m2": 22.3, "lowest_plasma_frequency_eV": 3.59, "highest_plasma_frequency_eV": 3.86, "resistivity_times_mean_free_path_along_best_axis_1e-16_ohm_m2": 19.7, "resistivity_times_mean_free_path_along_worst_axis_1e-16_ohm_m2": 24.1}, "ground_state": {"method": "r²SCAN", "program": "dft", "energy_above_hull_meV_per_atom": 93, "magnetic_order": "none"}, "notes_on_the_results": {"notes": ["The plasma frequency is 3.86 eV at 9° from the normal to the bc plane, 3.67 along b and 3.59 at 9° from c, with a root mean square of 3.71. On their own k-mesh, these sums have 0.34 states per eV and atom at the Fermi level.", "The resistivity times λ is 19.7 × 10⁻¹⁶ Ω m² normal to the bc plane, 23.6 along b and 24.1 along c, with a harmonic mean of 22.3.", "The remaining notes are on the crystal's structure and ground state.", "The crystal's relaxation began in space group P-1 with 8 atoms in the primitive cell, and ended within 0.03 Å of the higher symmetry of space group C2/m."]}, "run_times": {"this_property": ["r²SCAN single point with band energies, 18 runs (8 atoms, 288 k-points): from 12 s (bands at 320 k-points) to 99 s (bands at 1,650 k-points) on 16 vCPUs, summing to 11 min.", "BoltzTraP2, band interpolation and Boltzmann transport, 3 runs (8 atoms, 6 bands): from 5 s (218 irreducible k-points) to 20 s (1,891 irreducible k-points) on 4 vCPUs (AMD EPYC), summing to 30 s.", "BoltzTraP2, band interpolation and Boltzmann transport, 2 runs (8 atoms, 6 bands): 46 s (4,952 irreducible k-points) and 11 min (15,310 irreducible k-points) on 32 vCPUs (AMD EPYC).", "Together these used 9.3 vCPU-hours."]}}